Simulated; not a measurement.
{"formula": "La3O3Se", "space_group": "R-3", "property": "spin–orbit splittings at the band edges", "method": {"name": "r²SCAN with spin–orbit coupling", "program": "dft", "known_error": "In our tests on 11 semiconductors with no atom heavier than tellurium, r²SCAN's split-off energies were typically 5% under the measured ones (in Carrier and Wei, arXiv:cond-mat/0403409), while its gaps are usually too narrow, and its spin splittings have had only one test against measurement (Sakano et al., arXiv:1205.3005)."}, "notes": ["The bands, and so the gap, were made self-consistent with spin–orbit coupling, with no atom moved.", "The crystal has an inversion, which with time reversal keeps every level twofold, so no band's spins are split.", "Coordinates of k are in the reciprocal axes of the conventional cell."], "caution": "The crystal's structure or ground state is in some doubt; see the notes after the results.", "values": {"r²SCAN_gap_without_the_coupling_eV": 0.28, "r²SCAN_gap_with_the_coupling_eV": 0.29, "valence_top_at": "near k = (0.35, 0.02, 1.46)", "conduction_bottom_at": "zone-boundary point k = (0, 0, 1.5)", "valence_spin_splitting_meV": 0, "valence_spin_splitting_coefficient_α_eV_Å": 0, "conduction_spin_splitting_meV": 0, "conduction_spin_splitting_coefficient_α_eV_Å": 0}, "structure": {"cell": {"a": 7.055, "c": 21.387}, "sites": [["La", "18f", -0.0001, 0.331, 0.4043], ["O", "18f", 0.0001, 0.3335, 0.2915], ["Se", "6c", 0, 0, 0.1667]], "relaxed_in": "r²SCAN", "starting_structure": "a calculated one from the Alexandria database"}, "ground_state": {"method": "r²SCAN", "program": "dft", "energy_above_hull_meV_per_atom": 24, "magnetic_order": "none"}, "notes_on_the_results": {"notes": ["Without the coupling, neither edge is a threefold level that lies clear of the other bands, so no split-off energy is given.", "The remaining notes are on the crystal's structure and ground state.", "In r²SCAN, a gap as narrow as this crystal's is often half the real one, or less."]}, "run_times": {"this_property": ["r²SCAN+SOC single point with band energies (14 atoms, 4×4×4 k-mesh, with a search for the band edges over many further k-points): 16 s on 16 vCPUs (AMD EPYC)."]}}